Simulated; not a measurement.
{"formula": "V3S5", "space_group": "P1", "property": "dielectric response", "method": {"name": "r²SCAN+U (U = 1 eV on V) finite displacements for the vibrations and the Born charges, by forces and Berry phases, and PBEsol+U (U = 2.4 eV on V) perturbation theory for the electronic permittivity, at 0 K, in its magnetic order", "program": "dft", "known_error": "In our tests on magnetic insulators, nearly all with a U, PBEsol's electronic permittivity on its own structures was typically 17% above the measured one (17 crystals, whose mean errors ran from 5 to 40%), and in CrN, where it stood in as it does here, both permittivities were about 35% above those of one measured film."}, "notes": ["The indices and the reflectance, at normal incidence, hold well below the gap and above the vibrations, and the polarisability is by Clausius and Mossotti's relation. A single permittivity is a mean over directions, and the single index and the reflectance follow from the mean electronic permittivity. The principal indices are listed lowest first, and the birefringence is their spread.", "Tensors have x along a and y in the plane of a and b, and a Born tensor is that of the atom at its site's listed position, with a row for each direction of the field. An element's sites are numbered in the structure's order.", "The listed frequencies are harmonic, at Γ and transverse, with each degenerate set given once. Stability away from Γ wasn't calculated.", "The static permittivity is for a cell that keeps its shape, so it leaves out any part from a piezoelectric strain.", "The remaining notes are on the crystal's structure and ground state.", "r²SCAN can choose the wrong magnetic order, or give one to a crystal that really has none."], "caution": "Some of these results are doubtful; see the notes after them.", "structure": {"cell": {"a": 5.58, "b": 7.111, "c": 7.831, "alpha": 110.8, "beta": 97.17, "gamma": 104.93}, "sites": [["V", "1a", 0, 0, 0], ["V", "1a", 0.0706, 0.2906, 0.8007], ["V", "1a", 0.199, 0.3956, 0.3934], ["V", "1a", 0.4132, 0.8019, 0.7985], ["V", "1a", 0.6073, 0.1938, 0.1935], ["V", "1a", 0.7992, 0.5981, 0.5958], ["S", "1a", 0.0444, 0.652, 0.8917], ["S", "1a", 0.1025, 0.9419, 0.7042], ["S", "1a", 0.241, 0.0559, 0.2922], ["S", "1a", 0.3029, 0.3407, 0.1008], ["S", "1a", 0.4331, 0.4503, 0.6921], ["S", "1a", 0.4956, 0.7369, 0.498], ["S", "1a", 0.6396, 0.852, 0.0928], ["S", "1a", 0.7032, 0.1454, 0.8996], ["S", "1a", 0.8427, 0.2525, 0.4946], ["S", "1a", 0.9007, 0.5402, 0.3026]], "relaxed_in": "r²SCAN", "starting_structure": "a guess, made by putting other elements into another crystal's structure, and relaxing or resizing it with learned potentials"}, "values": {"static_permittivity": 37.3, "electronic_permittivity": 29.4, "ionic_permittivity": 7.97, "refractive_index": 5.42, "principal_refractive_indices": [3.65, 5.608, 6.582], "birefringence": 2.932, "reflectance_below_the_gap": 0.474, "electronic_polarisability_Å3_per_formula_unit": 31.0, "static_permittivity_tensor": [[54.3, -4.2, -1.1], [-4.2, 22.6, 12.7], [-1.1, 12.7, 35.1]], "electronic_permittivity_tensor": [[40.3, 0.4, 5.6], [0.4, 19.0, 9.1], [5.6, 9.1, 28.8]], "born_charges_e": [{"site": "V1", "mean": 1.16, "tensor": [[1.89, -1.39, -1.02], [-0.38, 1.17, -0.59], [-1.0, -0.01, 0.43]]}, {"site": "V2", "mean": 1.52, "tensor": [[0.48, 1.12, -0.79], [0.52, 2.06, -0.17], [-0.12, -0.37, 2.01]]}, {"site": "V3", "mean": 1.35, "tensor": [[0.96, 2.34, 1.96], [-1.23, 1.25, 0.02], [-2.14, 1.3, 1.86]]}, {"site": "V4", "mean": -0.35, "tensor": [[-0.89, -1.51, -2.84], [0.19, -0.21, 0.11], [0.47, -0.9, 0.06]]}, {"site": "V5", "mean": 1.17, "tensor": [[3.99, 0.69, 1.72], [-2.04, 0.35, -1.68], [-2.69, 0.29, -0.84]]}, {"site": "V6", "mean": 1.96, "tensor": [[3.08, -2.25, -4.07], [-0.7, 1.24, 0.64], [-1.91, -0.61, 1.56]]}, {"site": "S1", "mean": -0.91, "tensor": [[-0.43, 1.15, 1.46], [0.54, -2.38, 0.9], [0.29, -0.98, 0.09]]}, {"site": "S2", "mean": 0.57, "tensor": [[0.15, 1.2, 1.57], [0.12, 1.05, 0.68], [0.86, 0.91, 0.51]]}, {"site": "S3", "mean": 0.52, "tensor": [[0.45, -0.12, -1.72], [-0.09, 0.13, 0.54], [-0.01, 0.91, 0.99]]}, {"site": "S4", "mean": 0.06, "tensor": [[0.31, -0.95, 0.2], [0.22, -0.26, 0.12], [0.3, 0.42, 0.13]]}, {"site": "S5", "mean": -1.14, "tensor": [[-0.04, 0.28, 1.15], [-1.46, -1.52, -0.05], [0.4, 0.52, -1.86]]}, {"site": "S6", "mean": -0.94, "tensor": [[-0.24, 0.37, 1.39], [-0.72, -1.05, -0.78], [-1.05, -1.7, -1.52]]}, {"site": "S7", "mean": -0.61, "tensor": [[0.08, 1.4, 1.5], [0.11, -0.3, -0.32], [0.48, -0.63, -1.6]]}, {"site": "S8", "mean": -0.45, "tensor": [[-0.54, -1.02, 1.82], [0.36, -0.32, -0.09], [0.33, -0.2, -0.49]]}, {"site": "S9", "mean": -2.15, "tensor": [[-4.66, -0.22, -1.45], [2.23, -1.04, 0.73], [2.3, 0.74, -0.76]]}, {"site": "S10", "mean": -1.78, "tensor": [[-4.6, -1.09, -0.86], [2.32, -0.19, -0.04], [3.5, 0.3, -0.56]]}], "infrared_active_frequencies_cm-1": [116, 130, 151, 159, 169, 172, 176, 185, 191, 195, 203, 204, 206, 222, 226, 232, 242, 253, 259, 267, 273, 279, 283, 287, 294, 297, 300, 307, 315, 329, 330, 338, 343, 346, 353, 357, 362, 366, 369, 378, 385, 387, 390, 395, 430], "permittivity_that_each_adds": [0.06, 0.26, 2.02, 0.49, 0.48, 0.1, 0.54, 0.04, 0.42, 0.03, 0.07, 0.57, 0.1, 0.18, 0.05, 0.22, 0.31, 0.63, 0.06, 0.03, 0.07, 0.02, 0.01, 0.05, 0.01, 0.01, 0.0, 0.13, 0.04, 0.07, 0.03, 0.05, 0.08, 0.01, 0.11, 0.23, 0.01, 0.13, 0.01, 0.09, 0.04, 0.01, 0.0, 0.03, 0.06], "other_optical_frequencies_cm-1": [], "highest_polar_longitudinal_frequency_cm-1": 433}, "ground_state": {"method": "r²SCAN", "program": "dft", "energy_above_hull_meV_per_atom": 56, "magnetic_order": "antiferromagnetic"}, "notes_on_the_results": {"notes": ["In r²SCAN the gap is under 0.3 eV, so the crystal was relaxed again in r²SCAN+U, with a U of 1 eV on V. These results are for that crystal, and the structure that is given is the one from which it began. The new cell is 5.3% larger, and its gap on the k-mesh is 0.35 eV.", "Perturbation theory here doesn't take r²SCAN with spin, so the electronic permittivity is PBEsol+U's, on the same structure. HSE06 gave no electronic permittivity. The response to a field didn't converge with the k-points of our usual mesh, and no finer one was run. So PBEsol stood in for HSE06, with a U of 2.4 eV on V. In our tests PBEsol+U's value was 8 to 34% above HSE06's in seven magnets, and 81% in one with a narrow gap, so it doesn't compare well with another crystal's in HSE06.", "Of the 7.97 that the ions add to the mean permittivity, 2.02 comes from the vibration at 151 cm⁻¹ (kinetic energy 57% S and 43% V). The lowest vibration that adds 0.1 or more is at 130 cm⁻¹ (52% S and 48% V), and adds 0.26. The polar vibrations' mean frequency, weighted by what each adds and taken over inverse squares, is 186 cm⁻¹.", "The lowest optical vibration's kinetic energy is 54% V and 46% S, and the highest one's 53% V and 47% S.", "With so narrow a gap the electronic permittivity can be far off.", "For comparison, the crystal was relaxed again and calculated wholly in PBEsol, with a U of 2.4 eV on V. Against the new cell's, its volume there is 4.6% smaller. Its gap on the k-mesh is then 0.33 eV. That gives a mean electronic permittivity of 33.39 and a static one of 51.5, with the lowest vibration at 114 cm⁻¹. That relaxation, and any run in PBEsol with phonons or Berry phases, count in this record's times, but not in its values.", "The remaining notes are on the crystal's structure and ground state.", "Another structure of this formula, one from the Materials Project in space group P-1, lies 30 meV per atom below the crystal.", "Calculated moments can open a gap as narrow as this crystal's in one that is really a metal, as r²SCAN's do in TaSe₂, though a real gap may also be wider."]}, "run_times": {"this_property": ["r²SCAN+U single point, 6 runs (32 atoms, spin-polarised): from 24 s (18 k-points) to 90 s (96 k-points) on 16 vCPUs (AMD EPYC), summing to 5.0 min.", "r²SCAN+U search for the lowest filling of the orbitals (32 atoms, 6 k-points, spin-polarised, light settings): 2.2 min on 4 vCPUs (AMD EPYC).", "r²SCAN+U relaxation (32 atoms, 40 k-points, spin-polarised, 6 steps): 2.1 min on 16 vCPUs (AMD EPYC).", "r²SCAN+U single point with band energies, 3 runs (32 atoms, 75 k-points, spin-polarised): from 61 s (bands at 15 k-points) to 3.6 min (bands at 145 k-points) on 16 vCPUs (AMD EPYC), summing to 6.2 min.", "r²SCAN+U finite-difference Γ-point phonons with their ground state (32 atoms, 75 k-points, spin-polarised): 10 h on 16 vCPUs (AMD EPYC).", "r²SCAN+U single point with Berry-phase polarisation, 97 runs (32 atoms, 100 k-points, spin-polarised): 7.6 to 34 min each on 16 vCPUs, summing to 20 h.", "HSE06 single point (32 atoms, 18 k-points, spin-polarised): 66 min on 16 vCPUs (AMD EPYC).", "HSE06 DFPT permittivity and Born charges with their ground state (32 atoms, 18 k-points, spin-polarised): 5.4 h on 32 vCPUs (AMD EPYC).", "PBEsol+U single point, 7 runs (32 atoms, spin-polarised): from 15 s (18 k-points) to 2.0 min (75 k-points) on 16 vCPUs, summing to 5.2 min.", "PBEsol+U search for the lowest filling of the orbitals (32 atoms, 6 k-points, spin-polarised, light settings): 98 s on 4 vCPUs (AMD EPYC).", "PBEsol+U single point with band energies, 6 runs (32 atoms, spin-polarised): from 84 s (75 k-points, bands at 30 k-points) to 3.5 min (80 k-points, bands at 177 k-points) on 16 vCPUs (AMD EPYC), summing to 13 min.", "PBEsol+U DFPT permittivity and Born charges with their ground state (32 atoms, 75 k-points, 384-point k-mesh for the field's response in a reduced basis, spin-polarised): 43 min on 32 vCPUs (AMD EPYC).", "PBEsol+U relaxation (32 atoms, 40 k-points, spin-polarised, 7 steps): 65 s on 16 vCPUs (AMD EPYC).", "PBEsol+U DFPT Γ-point phonons, permittivity and Born charges with their ground state (32 atoms, 80 k-points, further k-points of its own for the field's response, spin-polarised): 42 min on 16 vCPUs (AMD EPYC).", "Together these used 710 vCPU-hours."]}}